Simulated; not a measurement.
{"formula": "ZnHfN2", "space_group": "I-42d", "property": "electric field gradients and quadrupole couplings", "method": {"name": "r²SCAN", "program": "dft", "known_error": "In our tests on 74 crystals, 83 quadrupole couplings of various elements lay typically 10% from the measured ones, and within 25% four times in five, though small ones can be far off."}, "notes": ["The gradients are for atoms at rest. Vzz is the tensor's principal value of largest size. A coupling is the size of eQVzz/h, for the isotope's tabulated quadrupole moment Q (Stone, IAEA, INDC(NDS)-0833, 2021).", "Spin–orbit coupling is left out, which can move the gradients at and beside Hf. In our tests it moved some heavy elements' by next to nothing, and Bi's in Bi₂Se₃ by over half.", "The remaining notes are on the crystal's structure and ground state.", "The gap in r²SCAN is typically 20 to 30% too narrow, by our tests."], "structure": {"cell": {"a": 4.701, "c": 9.727}, "sites": [["Zn", "4a", 0, 0, 0], ["Hf", "4b", 0, 0, 0.5], ["N", "8d", 0.2535, 0.25, 0.125]], "relaxed_in": "r²SCAN", "starting_structure": "a calculated one from the Alexandria database"}, "values": {"sites": {"Zn": {"Vzz_1e21_V_per_m2": -0.089, "asymmetry": 0.0, "isotope": "67Zn", "quadrupole_coupling_size_MHz": 0.263, "highest_NQR_line_MHz": 0.079}, "Hf": {"Vzz_1e21_V_per_m2": -7.3, "asymmetry": 0.0, "isotope": "177Hf", "quadrupole_coupling_size_MHz": 595, "highest_NQR_line_MHz": 127}, "N": {"Vzz_1e21_V_per_m2": -3.2, "asymmetry": 0.69, "Vzz_axis": "at 34° to its shortest bond (to Hf)", "isotope": "14N", "quadrupole_coupling_size_MHz": 1.58, "highest_NQR_line_MHz": 1.46}}}, "ground_state": {"method": "r²SCAN", "program": "dft", "energy_above_hull_meV_per_atom": 86, "magnetic_order": "none"}, "notes_on_the_results": {"notes": ["By Löwdin's projections, N's p orbital along the axis of Vzz holds 1.51 electrons, and the two across it 1.49 each on average. These counts move charge from anions to cations, so they compare only between sites with like neighbours, and to about 0.03 electron. In our tests an imbalance of under 0.2 electron followed the gradient poorly.", "The remaining notes are on the crystal's structure and ground state.", "The crystal lies 86 meV per atom above another structure of this formula, one from the Materials Project in space group P3m1."]}, "run_times": {"this_property": ["r²SCAN single point with electric field gradients (8 atoms, 400 k-points): 15 s on 4 vCPUs (AMD EPYC).", "r²SCAN single point (8 atoms, 400 k-points): 17 s on 4 vCPUs (AMD EPYC).", "Together these used 2.1 vCPU-minutes."]}}